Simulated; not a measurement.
{"material": "Ir(111) on BaO(110) (rock salt structure)", "family": "metal films on oxides and halides", "design": {"metal": "Ir(111)", "substrate": "BaO(110)"}, "interface": "Ir(111) on BaO(110) (rock salt structure)", "metal_structure": "fcc", "model": "A clean film on a clean face, at 0 K. It is strained to a common cell with at least six of its atoms to a layer, and never to a smaller one or a multiple of that, even where the two lattices match, so it usually meets the face at many different sites. The work of adhesion is the work to part them, or twice the metal's surface energy if that is less. The contact angle follows from it by the Young–Dupré equation.", "method": "r²SCAN+rVV10 with PAW at 450 eV, in the DFT code. The learned potential PET-MAD searched for the face's reconstruction and the film's placing, and DFT relaxed the lowest that it found, with the ceramic's lower half held and the film's outer layers rigid. There is no dipole correction. Each material's crystal and surface energy, and an insulator's band edges, were calculated once beforehand, and aren't among this design's timed runs.", "check_against_measurements": {"summary": "The work of adhesion was compared with published wetting, mostly read at second hand (Harding 1970, Ogino 1973, Li 1992, Gladkikh 2015, and others). Nearly all is of liquid drops, whose works were divided by 0.78, the median ratio of the liquids' measured tensions to the calculated surface energies. On 46 pairs, changes were 0.73 J/m² off, against 0.84 for predicting none, but changes of substrate alone were no better than predicting none, and Fe, Co and Ni on silica came out about 1 J/m² too low. So the least change is supported only for a change of metal. A single contact angle, fitted to all pairs, does better, at 0.60. Pairs that reacted in the laboratory were left out, though some are allowed here, such as Ti on MgO. The angle was not scored, and the height and the barrier are unchecked. Three pairs that were found later, on Y₂O₃ and BaTiO₃, were missed by 0.4 to 0.6 J/m², and leave those figures nearly as they are. Only 16 of the listed crystals were compared, so the rest are unchecked, as are films of Sb, Bi and compounds.", "properties": {"work of adhesion": {"bar": "missed, with an error in a change of 0.73 J/m² where at most 0.45 was allowed, and 73% of signs right where 80% were needed", "least_change_taken_as_resolved": "0.8 J/m²"}}, "failed": {"a work of adhesion's change between two substrates": "an error in a change of 0.68 J/m², against a bar of 0.45 and 0.60 for predicting no change"}}, "work_of_adhesion_J_per_m2": 1.27, "work_to_part_J_per_m2": 1.27, "work_to_part_before_sides_relax_J_per_m2": 2.09, "work_to_part_by_PET_MAD_J_per_m2": 0.99, "given_back_as_sides_relax_J_per_m2": {"film": 0.17, "ceramic": 0.65}, "contact_angle_degrees": 124, "metal_surface_energy_J_per_m2": 2.91, "ceramic_surface_energy_mean_of_both_faces_J_per_m2": 1.03, "first_layer_above_highest_ceramic_atom_angstrom": 2.17, "first_layer_to_nearest_ceramic_atom": {"Ir–Ba": {"least_angstrom": 3.02, "mean_angstrom": 3.49, "film_atoms": 20, "film_atoms_near_the_least": 7, "near_means_within_angstrom": 0.35}, "Ir–O": {"least_angstrom": 1.95, "mean_angstrom": 3.35, "film_atoms": 20, "film_atoms_near_the_least": 3, "near_means_within_angstrom": 0.35}}, "in_the_top_angstrom_of_a_cell_of_the_bare_face": "1 Ba and 1 O", "area_angstrom2": 129.2, "film_principal_strains": [0.0176, -0.003], "angle_as_laid_between_film_shortest_in_plane_bond_and_face_shortest_repeat_degrees": 5.8, "k_mesh": [3, 2, 1], "electron_barrier_with_HSE06_edges_eV": 1.49, "ceramic_HSE06_gap_on_its_mesh_eV": 3.27, "barrier_range_over_the_middle_atoms_eV": 1.5, "barrier_definition": "The bulk's HSE06 conduction edge, lined up on the electrostatic potential at the slab's middle atoms, less the slab's r²SCAN+rVV10 Fermi level. The range is the span of those atoms' line-ups. That span is between single sites of a thin, relaxed slab, and isn't the mean's error. In 173 test designs the innermost atoms alone moved the mean by at most about 0.25 eV.", "bulk_HSE06_and_r2SCAN_edges_seconds_on_16_CPUs": 16, "structure_relaxed_by_PET_MAD": {"cell_angstrom": [[7.803, 5.518, 0.0], [-7.803, 11.035, 0.0], [0.0, 0.0, 28.19]], "elements": ["Ba", "Ba", "Ba", "Ba", "Ba", "Ba", "O", "O", "O", "O", "O", "O", "Ba", "Ba", "Ba", "Ba", "Ba", "Ba", "O", "O", "O", "O", "O", "O", "Ba", "Ba", "Ba", "Ba", "Ba", "Ba", "O", "O", "O", "O", "O", "O", "Ba", "Ba", "Ba", "Ba", "Ba", "Ba", "O", "O", "O", "O", "O", "O", "Ba", "Ba", "Ba", "Ba", "Ba", "Ba", "O", "O", "O", "O", "O", "O", "Ir", "Ir", "Ir", "Ir", "Ir", "Ir", "Ir", "Ir", "Ir", "Ir", "Ir", "Ir", "Ir", "Ir", "Ir", "Ir", "Ir", "Ir", "Ir", "Ir", "Ir", "Ir", "Ir", "Ir", "Ir", "Ir", "Ir", "Ir", "Ir", "Ir", "Ir", "Ir", "Ir", "Ir", "Ir", "Ir", "Ir", "Ir", "Ir", "Ir", "Ir", "Ir", "Ir", "Ir", "Ir", "Ir", "Ir", "Ir", "Ir", "Ir", "Ir", "Ir", "Ir", "Ir", "Ir", "Ir", "Ir", "Ir", "Ir", "Ir", "Ir", "Ir", "Ir", "Ir", "Ir", "Ir", "Ir", "Ir", "Ir", "Ir", "Ir", "Ir", "Ir", "Ir", "Ir", "Ir", "Ir", "Ir", "Ir", "Ir"], "positions_angstrom": [[-1.952, 8.338, 5.5], [-1.952, 13.855, 5.5], [1.949, 2.82, 5.5], [1.949, 8.338, 5.5], [-5.854, 8.338, 5.5], [-1.952, 2.82, 5.5], [-1.952, 5.201, 5.7], [-1.952, 10.718, 5.7], [-5.854, 10.718, 5.7], [1.949, 5.201, 5.7], [1.949, 10.718, 5.7], [5.851, 5.201, 5.7], [-3.903, 5.526, 7.325], [-3.903, 11.044, 7.325], [-0.001, 0.008, 7.325], [-0.001, 5.526, 7.325], [-0.001, 11.044, 7.325], [3.9, 5.526, 7.325], [-3.903, 8.262, 7.235], [-3.903, 13.78, 7.235], [-0.002, 2.745, 7.235], [-0.002, 8.262, 7.235], [-0.002, 13.78, 7.235], [3.9, 8.262, 7.235], [-1.951, 8.277, 9.32], [-1.951, 13.794, 9.32], [1.951, 2.759, 9.32], [1.951, 8.277, 9.32], [-5.852, 8.277, 9.32], [-1.951, 2.759, 9.32], [-1.951, 5.518, 9.32], [-1.951, 11.036, 9.32], [-5.852, 11.036, 9.32], [1.951, 5.518, 9.32], [1.951, 11.036, 9.32], [5.852, 5.518, 9.32], [-3.822, 5.461, 11.369], [-3.964, 11.06, 11.52], [0.04, -0.017, 11.204], [-0.093, 5.557, 11.335], [-0.011, 11.025, 11.208], [3.88, 5.561, 11.154], [-3.913, 8.302, 11.264], [-3.925, 13.714, 11.311], [0.028, 2.744, 11.344], [-0.079, 8.281, 11.249], [-0.012, 13.795, 11.294], [3.995, 8.308, 11.275], [-1.996, 8.402, 13.135], [-1.954, 14.044, 13.176], [1.966, 3.177, 13.197], [1.944, 8.283, 13.149], [-5.869, 7.902, 13.179], [-1.915, 2.413, 13.2], [-2.038, 5.861, 13.624], [-2.203, 10.998, 13.624], [-5.312, 10.511, 13.73], [1.908, 5.588, 12.722], [1.935, 10.886, 12.682], [5.906, 5.481, 12.726], [11.215, 12.139, 16.146], [7.348, 9.371, 16.129], [4.584, 9.091, 16.132], [9.683, 14.354, 16.198], [8.482, 11.87, 16.116], [5.745, 11.492, 15.575], [3.05, 11.321, 16.104], [8.161, 16.562, 16.111], [6.957, 14.093, 16.13], [4.205, 13.762, 16.097], [1.46, 13.512, 16.187], [6.584, 18.77, 16.163], [5.519, 16.399, 15.583], [2.627, 16.022, 15.664], [-0.094, 15.723, 16.12], [12.784, 9.938, 16.154], [3.821, 18.466, 16.12], [8.853, 7.173, 16.136], [6.148, 6.864, 16.183], [10.092, 9.672, 16.182], [12.67, 11.508, 18.342], [8.778, 8.748, 18.32], [6.045, 8.486, 18.309], [11.117, 13.714, 18.329], [9.931, 11.231, 18.333], [7.187, 10.967, 18.29], [4.507, 10.709, 18.282], [9.558, 15.925, 18.331], [8.359, 13.426, 18.316], [5.649, 13.17, 18.28], [2.94, 12.896, 18.307], [7.984, 18.116, 18.339], [6.791, 15.653, 18.28], [4.092, 15.391, 18.226], [1.382, 15.114, 18.292], [6.431, 20.333, 18.323], [5.247, 17.817, 18.292], [2.538, 17.546, 18.279], [7.615, 6.259, 18.331], [11.508, 9.012, 18.321], [6.31, 5.351, 20.476], [10.211, 8.11, 20.476], [7.48, 7.834, 20.476], [4.749, 7.558, 20.476], [11.382, 10.593, 20.476], [8.651, 10.317, 20.476], [5.92, 10.041, 20.476], [3.188, 9.765, 20.476], [9.821, 12.8, 20.476], [7.09, 12.524, 20.476], [4.359, 12.248, 20.476], [1.628, 11.972, 20.476], [8.26, 15.007, 20.476], [5.529, 14.731, 20.476], [2.798, 14.455, 20.476], [0.067, 14.18, 20.476], [6.7, 17.214, 20.476], [3.969, 16.938, 20.476], [1.238, 16.662, 20.476], [5.139, 19.421, 20.476], [11.252, 12.156, 22.69], [7.35, 9.398, 22.69], [4.619, 9.122, 22.69], [9.691, 14.363, 22.69], [8.521, 11.88, 22.69], [5.789, 11.605, 22.69], [3.058, 11.329, 22.69], [8.13, 16.57, 22.69], [6.96, 14.088, 22.69], [4.229, 13.812, 22.69], [1.498, 13.536, 22.69], [6.57, 18.778, 22.69], [5.399, 16.295, 22.69], [2.668, 16.019, 22.69], [-0.063, 15.743, 22.69], [12.812, 9.949, 22.69], [3.839, 18.502, 22.69], [8.911, 7.19, 22.69], [6.18, 6.914, 22.69], [10.081, 9.673, 22.69]]}, "structure_relaxed_by_DFT": {"cell_angstrom": [[7.803, 5.518, 0.0], [-7.803, 11.035, 0.0], [0.0, 0.0, 28.19]], "elements": ["Ba", "Ba", "Ba", "Ba", "Ba", "Ba", "O", "O", "O", "O", "O", "O", "Ba", "Ba", "Ba", "Ba", "Ba", "Ba", "O", "O", "O", "O", "O", "O", "Ba", "Ba", "Ba", "Ba", "Ba", "Ba", "O", "O", "O", "O", "O", "O", "Ba", "Ba", "Ba", "Ba", "Ba", "Ba", "O", "O", "O", "O", "O", "O", "Ba", "Ba", "Ba", "Ba", "Ba", "Ba", "O", "O", "O", "O", "O", "O", "Ir", "Ir", "Ir", "Ir", "Ir", "Ir", "Ir", "Ir", "Ir", "Ir", "Ir", "Ir", "Ir", "Ir", "Ir", "Ir", "Ir", "Ir", "Ir", "Ir", "Ir", "Ir", "Ir", "Ir", "Ir", "Ir", "Ir", "Ir", "Ir", "Ir", "Ir", "Ir", "Ir", "Ir", "Ir", "Ir", "Ir", "Ir", "Ir", "Ir", "Ir", "Ir", "Ir", "Ir", "Ir", "Ir", "Ir", "Ir", "Ir", "Ir", "Ir", "Ir", "Ir", "Ir", "Ir", "Ir", "Ir", "Ir", "Ir", "Ir", "Ir", "Ir", "Ir", "Ir", "Ir", "Ir", "Ir", "Ir", "Ir", "Ir", "Ir", "Ir", "Ir", "Ir", "Ir", "Ir", "Ir", "Ir", "Ir", "Ir"], "positions_angstrom": [[-1.952, 8.338, 5.5], [-1.952, 13.855, 5.5], [1.949, 2.82, 5.5], [1.949, 8.338, 5.5], [-5.854, 8.338, 5.5], [-1.952, 2.82, 5.5], [-1.952, 5.201, 5.7], [-1.952, 10.718, 5.7], [-5.854, 10.718, 5.7], [1.949, 5.201, 5.7], [1.949, 10.718, 5.7], [5.851, 5.201, 5.7], [-3.903, 5.526, 7.325], [-3.903, 11.044, 7.325], [-0.001, 0.008, 7.325], [-0.001, 5.526, 7.325], [-0.001, 11.044, 7.325], [3.9, 5.526, 7.325], [-3.903, 8.262, 7.235], [-3.903, 13.78, 7.235], [-0.002, 2.745, 7.235], [-0.002, 8.262, 7.235], [-0.002, 13.78, 7.235], [3.9, 8.262, 7.235], [-1.951, 8.277, 9.32], [-1.951, 13.794, 9.32], [1.951, 2.759, 9.32], [1.951, 8.277, 9.32], [-5.852, 8.277, 9.32], [-1.951, 2.759, 9.32], [-1.951, 5.518, 9.32], [-1.951, 11.036, 9.32], [-5.852, 11.036, 9.32], [1.951, 5.518, 9.32], [1.951, 11.036, 9.32], [5.852, 5.518, 9.32], [-3.801, 5.475, 11.372], [-3.96, 11.044, 11.459], [0.028, -0.025, 11.177], [-0.12, 5.568, 11.321], [0.034, 11.022, 11.156], [3.868, 5.541, 11.111], [-3.905, 8.329, 11.283], [-3.941, 13.679, 11.307], [-0.001, 2.742, 11.348], [-0.077, 8.291, 11.254], [-0.003, 13.787, 11.269], [3.985, 8.309, 11.268], [-1.987, 8.459, 13.15], [-1.967, 13.97, 13.12], [1.939, 3.194, 13.138], [1.946, 8.271, 13.089], [-5.852, 7.964, 13.134], [-1.96, 2.34, 13.147], [-2.02, 5.951, 13.779], [-2.252, 10.97, 13.836], [-5.236, 10.492, 13.868], [1.896, 5.627, 12.671], [1.954, 10.929, 12.666], [5.892, 5.398, 12.668], [11.241, 12.144, 16.084], [7.356, 9.37, 16.072], [4.595, 9.092, 16.079], [9.695, 14.357, 16.121], [8.528, 11.874, 16.065], [5.788, 11.563, 15.743], [3.045, 11.308, 16.057], [8.155, 16.565, 16.068], [7.0, 14.066, 16.08], [4.196, 13.746, 16.062], [1.469, 13.5, 16.119], [6.597, 18.79, 16.105], [5.454, 16.342, 15.801], [2.647, 16.011, 15.812], [-0.091, 15.742, 16.07], [12.793, 9.952, 16.087], [3.826, 18.531, 16.066], [8.867, 7.186, 16.076], [6.174, 6.878, 16.12], [10.097, 9.687, 16.112], [12.686, 11.514, 18.272], [8.788, 8.75, 18.244], [6.054, 8.484, 18.245], [11.127, 13.711, 18.256], [9.943, 11.237, 18.266], [7.192, 10.968, 18.204], [4.521, 10.707, 18.207], [9.565, 15.928, 18.262], [8.382, 13.43, 18.253], [5.655, 13.161, 18.205], [2.936, 12.886, 18.246], [7.996, 18.117, 18.269], [6.793, 15.654, 18.195], [4.106, 15.402, 18.123], [1.406, 15.121, 18.208], [6.442, 20.338, 18.252], [5.26, 17.826, 18.206], [2.545, 17.55, 18.196], [7.625, 6.263, 18.265], [11.518, 9.013, 18.252], [6.319, 5.351, 20.404], [10.221, 8.11, 20.404], [7.49, 7.834, 20.404], [4.758, 7.558, 20.404], [11.391, 10.593, 20.404], [8.66, 10.317, 20.404], [5.929, 10.041, 20.404], [3.198, 9.766, 20.404], [9.83, 12.8, 20.404], [7.099, 12.524, 20.404], [4.368, 12.248, 20.404], [1.637, 11.973, 20.404], [8.27, 15.007, 20.404], [5.539, 14.732, 20.404], [2.808, 14.456, 20.404], [0.076, 14.18, 20.404], [6.709, 17.214, 20.404], [3.978, 16.939, 20.404], [1.247, 16.663, 20.404], [5.148, 19.422, 20.404], [11.261, 12.156, 22.618], [7.359, 9.398, 22.618], [4.628, 9.122, 22.618], [9.7, 14.364, 22.618], [8.53, 11.881, 22.618], [5.799, 11.605, 22.618], [3.068, 11.329, 22.618], [8.14, 16.571, 22.618], [6.969, 14.088, 22.618], [4.238, 13.812, 22.618], [1.507, 13.536, 22.618], [6.579, 18.778, 22.618], [5.409, 16.295, 22.618], [2.677, 16.019, 22.618], [-0.054, 15.743, 22.618], [12.822, 9.949, 22.618], [3.848, 18.502, 22.618], [8.92, 7.191, 22.618], [6.189, 6.915, 22.618], [10.09, 9.674, 22.618]]}, "notes_on_the_results": {"warnings": ["The ceramic's top, from which the height is taken, is at its highest O, and 0.73 Å above the bare face's. Of the atoms in its outer 1 Å, 3 of 6 O have risen by 0.83 to 0.92 Å and 3 of 6 O have sunk by 0.26 to 0.27 Å. The rest have kept their heights within 0.1 Å."]}, "run_times": ["search of a film's placings with PET-MAD (140 atoms): 107 s on 16 vCPUs (AMD EPYC).", "r²SCAN+rVV10 relaxation of a slab, 5 runs (60 to 140 atoms): 32 to 1,365 s each on 16 vCPUs (AMD EPYC, Intel Xeon).", "r²SCAN+rVV10 levels of a slab (140 atoms): 199 s on 16 vCPUs (AMD EPYC)."]}